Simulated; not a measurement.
{"formula": "Na2Se", "space_group": "Fm-3m", "property": "point defect", "of": {"defect": "Pr on Na's site"}, "method": {"name": "HSE06 supercell at one k-point, with the atoms held where r²SCAN+rVV10 left them after a search in PBEsol, and corrected for its size, with the 4f electrons of Pr held in the core, as many as Pr³⁺ has", "program": "VASP 6.6.1, with our DFT code for the band gap and the permittivities, and pydefect 0.10.1 for the correction", "known_error": "This sort of defect wasn't checked systematically, but donors' levels deeper than 0.1 eV were 0.3 eV from measured ones on average, and anion vacancies' 0.5 eV; any level at which the 4f shell of Pr gains or loses an electron is missing, and so is any charge that needs one."}, "notes": ["Charges from +2 to 0 were calculated, in a supercell of 48 atoms whose images lie 11.7 Å apart. There, at one mean-value k-point, away from Γ, VASP relaxed ten defect structures with PBEsol, and then, with r²SCAN+rVV10, the best at each charge that the defect held. A relaxation stops, often at its first step in the second functional, once it is predicted to gain under 4 meV more in the first or 8 meV in the second, and that gain is counted. One that runs out of steps may have up to 50 meV left. The size correction (after Kumagai and Oba) uses a static permittivity of 6.3.", "The 4f electrons of Pr are held in the core, so any band edge, level or trapping that they would bring is left out.", "Only the nearest neighbours are listed, so longer bonds may be left out.", "The remaining notes are on the crystal's structure and ground state.", "The gap in r²SCAN+rVV10 is typically 20 to 30% too narrow, by our tests."], "caution": "Some of these results are doubtful; see the notes after them.", "values": {"host_band_gap_eV": 3.04, "stable_charges": null, "transition_levels": [{"charges": "+2/+1", "above_valence_band_eV": null, "below_conduction_band_eV": null}, {"charges": "+1/0", "above_valence_band_eV": null, "below_conduction_band_eV": null}]}, "structure": {"cell": {"a": 6.751}, "sites": [["Na", "8c", 0.25, 0.25, 0.25], ["Se", "4a", 0, 0, 0]], "relaxed_in": "r²SCAN+rVV10", "starting_structure": "a measured one from the Crystallography Open Database"}, "ground_state": {"method": "r²SCAN+rVV10", "program": "our DFT code", "energy_above_hull_meV_per_atom": 0, "magnetic_order": "none"}, "notes_on_the_results": {"notes": ["VASP then ran HSE06 on two of the defect's structures and on the perfect cell, with the atoms held. Those are the states that were stable in r²SCAN or might become so, and the hybrid hasn't tested any other charge. The valence-band top is the perfect cell's highest level, moved by r²SCAN's step from its k-point to the true top, and the gap of 3.0 eV is HSE06's by our DFT code.", "As the Fermi level rises through the gap, the defect's charge seems to go from +2 to +1, then 0. (+2/+1) isn't settled: at a charge of +1, the study in r²SCAN, with self-interaction taken out, traps its electron, and the hybrid binds it less than that study does, and by under 0.6 eV if at all, on a structure from that study. (+1/0) isn't settled: at a charge of +1, the study in r²SCAN, with self-interaction taken out, traps its electron, and the hybrid binds it less than that study does, and by under 0.6 eV if at all, on a structure from that study. It isn't known whether the defect can turn negative.", "Counting from the valence-band top, the study from r²SCAN+rVV10's energies, in the same gap, has (+2/+1) at 2.10 eV; (+1/0) not settled. That study's energy at a charge of +1 isn't plain r²SCAN's, whose self-interaction tends to spread a carrier. The trapped electron's energy is taken from its orbital, as calculated in the same structure without that carrier.", "At a charge of +2, it has 4 Se at 2.84 Å, where Na had 4 Se at 2.92 Å and 6 Na at 3.38 Å (of which 6 Na are now 3.60 Å away).", "With self-interaction taken out, the study in r²SCAN traps an electron 0.94 eV from the conduction-band bottom, at a charge of +1. Methods can differ by half an eV or more on such a carrier, even on one structure.", "These further numbers aren't settled. A state at a charge of +1 isn't counted, since a carrier is bound less than in r²SCAN with its self-interaction taken out. If it is counted, then by HSE06's own states, at +2 and +1, (+2/+1) lies 0.37 eV below the conduction-band bottom.", "HSE06 often makes so wide a gap too narrow, by a few tenths of an eV or, in the widest, by over 2 eV, so levels may lie further from one edge or both than is given, and one just inside the true gap may be missed.", "The remaining notes are on the crystal's structure and ground state.", "Learned potentials relaxed some other structures of this formula and put them higher, and DFT didn't calculate them, so one may still be lower."]}, "run_times": {"this_property": ["Our DFT code, r²SCAN single point, 2 runs (3 atoms): 4 s (5×5×5 k-mesh) and 5 s (8×8×8 k-mesh) on 4 vCPUs (AMD EPYC).", "Our DFT code, r²SCAN single point with band energies, 2 runs (3 atoms, 5×5×5 k-mesh): 5 s (bands at 9 k-points) and 6 s (bands at 47 k-points) on 4 vCPUs (AMD EPYC).", "Our DFT code, HSE06 single point with band energies (3 atoms, 5×5×5 k-mesh, bands at 1 k-point): 8 s on 16 vCPUs (AMD EPYC).", "Our DFT code, r²SCAN single point with band energies (3 atoms, 6×6×6 k-mesh, bands at 4 k-points): 6 s on 4 vCPUs (AMD EPYC).", "Our DFT code, r²SCAN DFPT Γ-point phonons, permittivity and Born charges with their ground state (3 atoms, 6×6×6 k-mesh, further k-points of its own for the field's response): 21 s on 4 vCPUs (AMD EPYC).", "pydefect, finite-size charge corrections, 12 runs: 2 s each on 4 vCPUs (AMD EPYC), summing to 24 s.", "Its runs, timed or not, include those on the perfect crystal, and the semilocal search for the defect's structures."]}}